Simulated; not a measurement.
{"film": "NiSi2", "face": "NiSi₂(111)", "precursor": "Ni(iPr-dad)2", "co_reactants": ["SiH2I2"], "abbreviations": {"iPr-dad": "1,4-diisopropyl-1,4-diazabutadiene, C8H16N2"}, "about": "A calculated cycle of thermal atomic layer deposition (ALD), in growth on one face of the film itself, so it says nothing of nucleation on another material. Its values are calculated, and use a measurement only where they say so. The precursor and the process may never have been tried, and volatility wasn't calculated. * marks an adsorbed species, (g) a gas and (s) a solid. Formulas show which atoms are joined, and no multiple bonds.", "caveat": "In rev-vdW-DF2's tests of this slab with Cl, CO and an adatom, a finer k-mesh than the energies' moved an energy of adsorption by up to 0.02 eV (2.5%), a wider cell (where the site was the same) by 0.009 eV (1.1%), and more held layers by 0.01 eV (1.2%), where the percentages are of those energies' mean size.", "series": ["Thermal ALD on NiSi₂(111) with SiH2I2, in which the metal's precursor changes", "Thermal ALD on NiSi₂(111) from Ni(iPr-dad)2, in which the co-reactant changes", "Thermal ALD from Ni(iPr-dad)2 and SiH2I2, in which the film or its face changes"], "conditions": "Ni(iPr-dad)2 at 10 Pa for 2 s, then SiH2I2 at 100 Pa for 10 s, each followed by 5 s in vacuum.", "method": {"slab": "The slab was cut from the crystal at rev-vdW-DF2's lattice (a = 5.437 Å), and is 10.9 Å thick, with its lowest 50% of atoms held and Si outermost. In rev-vdW-DF2 it had the lowest surface energy of 18 endings of 9 low-index faces that aren't polar, each in its smallest cell, at chemical potentials midway between those of the film's equilibria with its two neighbouring solids.", "dft": "Plane-wave PAW DFT in our DFT code. Each adsorbed fragment and each step was calculated alone on a slab about 11 to 14 Å wide. Learned potentials proposed poses and paths, and rev-vdW-DF2 gave the structures and the adsorbates' harmonic vibrations. r²SCAN+rVV10, optB88-vdW and RPBE are single points on those. optB88-vdW is close kin to rev-vdW-DF2, so their agreement shows little. RPBE has no dispersion, and can leave a molecule unbound on those structures, which acts as a false barrier to its landing, so its kinetics means little for bulky precursors.", "network": "The steps were listed by rule: the loss of each ligand, the scissions of small fragments, chosen transfers of H and of ligands, and the ways to volatile products. A step outside that list may be faster. A metal complex or silane that any of our cycles doses is taken only in the pose in which it lands, even where a step makes it on the face. Some have a form that is lower by 0.2 to about 2 eV, so such a step can be far too slow. A larger ligand breaks down only by the one or two routes that a rough search with the learned potential PET-MAD found easiest, and takes H in one order. That choice matters: for one Ru precursor, adding other cycles' carbon fragments cut the growth 7 to 600 times, and the precursor's own deposition thousands of times.", "rates": "Harmonic transition-state theory, on the adsorbates' own modes less a saddle's lowest, with those under 50 cm⁻¹ raised to that, and ideal gases with their full entropy. There's no tunnelling, and equivalent paths count once. Diffusion and a molecule's landing in its adsorbed state are assumed to have no barrier. An atom joins or leaves a solid, with no barrier, as a bare adatom. On a flat face a lone one usually lies well above the solid, so the last ligand may leave more easily at a real step or island. A metal atom can also do so with one of the face's O, as at a kink, and in a further run with one halogen. Either can give etching, which may or may not be real. Where DFT's layers of a compound film's own elements, or of Al or Zn, gather into islands, atoms also pass straight between those and the solids, which can speed etching as well as growth, though a step's values are a lone adatom's. Other atoms first have to leave theirs.", "simulation": "Our own mean-field rate equations, with 15 sites a nm² and nothing fitted to measurements, ran from the clean face for up to 100 cycles. Residues can go on building up for thousands, so even a growth that isn't marked as still changing may later fall, or stop. By-products never return, one with a metal, Si or B but no C or H leaves no faster than its vapour pressure in that functional allows (where it isn't also a reactant, and the calculated solids and 100 Pa of O2 can make it up; RPBE's is often many powers of ten above the others', and can give false etching), and the face keeps its structure. In a cycle, residues stay on top and block the face, and a solid that their chemical potentials favour is only noted. The precursor was also run by itself, on the steps that all its cycles on this face share, and once more with its metal's carbides, nitrides, oxides and phosphides free to grow and one atomic layer of the film within reach. Any carbon of its own can also become graphite, with no barrier, in a third such run, and in no other. In those three its own O, and its N except on a nitride, are crowded as its other fragments are. No other solid has a surface of its own, so the model can miss the growth of an oxide that ends a real window. The cycles ended sooner only where they repeated exactly, or were very slow to integrate. Any others are marked as still changing if their deposit varied by over 5% plus 0.005 atoms a nm² in the last 30, unless they swing. A swing's mean can depend on the time steps. The metal and each calculated compound of the film's two elements can grow, with no barrier to nucleation or to mixing, though a bare metal atom reaches a compound only through its pure solid, and one atomic layer of the earlier film can react in each cycle, or in the whole of a reactant's run by itself. Many windows rest on that depth. Si or B that nothing takes up stays adsorbed, so its dose limits itself by assumption. Bare foreign adatoms that are under 1e-20 a site name no solid, unless the face also holds islands of them, or bare carbon chains.", "crowding": "A fragment's binding weakens as in DFT's layers of it, or of one with the same two or more atoms other than H, and steeply beyond the densest, which a small cell can make too sharp for a large ligand. Any other, and NH3, is raised by the layer's spreading pressure times its van der Waals footprint, and if it's volatile by at most its binding. Any attraction in DFT's layers is left out, unless single atoms gather into islands. A gas with a calculated vapour pressure counts as volatile above 1e-4 Pa, a sharp switch that can itself start or stop the growth. Only this cycle's own layers lend their curves, so another cycle on this face may crowd the same fragment differently. A molecule that may lie on top of the layer takes almost no room, so one that evaporates slowly can pile up past a layer. A metal complex's saddle is raised as its reactants are, and any other by the mean of its two sides. There are no hydrogen bonds between unlike species, so NH3 and H2O are hindered too much. In 5678 of our rev-vdW-DF2 calculations of a fragment or a saddle in a layer of another, made after this rule was chosen, the mean rise was 0.52 eV, and 0.80 eV by this rule, whose mean error was 0.50 eV (77% of the rises' mean size). 40% of those layers were of O, CO, Cl or F, and 75% on pure metals. A full layer can jam, since a step's products need their whole size in it, which can give a false lack of growth. Growth can be very sensitive to those sizes: making one residue 7% smaller cut one cycle's a hundredfold, and giving fragments that differ only in H their own sizes, in place of one, moved some onsets by over 200 K, in several functionals alike. The model also assumes that H crowds only H, that bare metal atoms crowd only each other, that a co-reactant's own O, N, halogen, Si, B, Al or Zn species crowd only each other (but for O beside a halide or oxide precursor), and that all the rest crowd each other. In DFT's layers those groups do crowd each other. The assumption stands in for a real layer's defects and for reactions on top of it, so the groups' amounts can add up to more than a real face holds. One further run has a single group. Where a layer was calculated in two cells, and its lone fragment binds more strongly in the wider one than in the narrower, that gain is left out, as is any smaller repulsion."}, "checks_against_measurements": ["This model missed our pass mark against published processes (70% of each outcome right, and temperatures within 50 K, better than guessing their median and 75% in order). So did an earlier version, whose cases guided its changes. It ran at its own doses, on flat faces, and is fitted to no case, but wasn't built blind to any. Growth counted, self-limited or not, at any temperature that the paper tried, unless one foreign solid stayed favoured. The figures are rev-vdW-DF2's. Its new cases are too few for a pass. Of 6 processes that grew the metal, it grew it in 3, but all of those are just old cases with one more dose. In 6 that grew an oxide or a nitride, it grew no metal, but nothing else either. For 7 precursors, its temperatures of decomposition were a mean 219 K from the published ones (42% of the absolute temperature; +162 K with its sign), or 120 K (23%; +40 K) if their carbon can become graphite, against 85 K for guessing their median. Many of the published ones are only upper bounds, and one is disputed. On the old cases, which are no test of the changes, it grew the metal in 19 of the 24 that did (RPBE in 4, and rev-vdW-DF2 in 2 if every adsorbate crowds every other), and wrongly in 3 of the 11 that didn't. It was off by 78 K (16%; +58 K) in 18 lowest reported temperatures of growth, against 47 K for guessing, and by 267 K (50%; +255 K) in 8 of decomposition, or 126 K (24%; +37 K) with graphite, against 86 K. Temperatures outside 50 to 650 °C count as those ends, and without graphite 9 of the 15 precursors didn't decompose below 650 °C. Most of the processes that grew the metal burn the ligands of Ru, Rh or Ir, and none confirms the model's growth from a chloride, or of a silicide or an aluminide.", "Against the tabulated enthalpies of 26 whole reactions of 12 precursors (halides, carbonyls and RuO₄), for each molecule of precursor, the mean absolute error was 1.57 eV (47% of the mean size) in rev-vdW-DF2, 1.59 (47%) in r²SCAN+rVV10, 1.94 (57%) in optB88-vdW and 1.76 (52%) in RPBE. Every one was too far uphill in every method, so the methods' spread doesn't show this error. VASP repeated three of them in all but RPBE, and was a further 0.05 to 0.36 eV uphill (2% to 13% of the error). In rev-vdW-DF2, 93 differences between them of over 0.3 eV (5.1 on average) were 15% off, and 95% had the right sign. So rev-vdW-DF2 missed our pass mark (0.5 eV and 15%). For 3 that burn two precursors' ligands, the mean absolute error was 5.53 eV (8.9% of the mean size) in rev-vdW-DF2, 4.46 (7.1%) in r²SCAN+rVV10, 5.67 (9.1%) in optB88-vdW and 4.88 (7.8%) in RPBE. So rev-vdW-DF2 missed our pass mark (the same).", "Against 15 barriers of small molecules on Ru, Rh, Ir and NiAl, derived from measurements (three are those of functionals that match molecular beams, one of them RPBE), the mean absolute error was 0.41 eV (46% of the mean size) in rev-vdW-DF2, 0.50 (55%) in r²SCAN+rVV10, 0.35 (39%) in optB88-vdW and 0.16 (18%) in RPBE. On average rev-vdW-DF2 put the 7 from the gas 0.56 eV (77%) too low, the 5 splittings on the surface 0.29 eV (31%) too low and the 3 recombinations 0.28 eV (22%) too high. In rev-vdW-DF2, 29 differences between them of over 0.2 eV (0.87 on average) were 58% off, and 86% had the right sign. So rev-vdW-DF2 missed our pass mark (0.2 eV and 25%, with differences under 50% off and 85% right in sign). RPBE met it. Trends between faces are barely tested. No measured case had a halogen, a precursor or a large ligand, or was on Mo or a silicide.", "Against 9 binding energies of H, O and small molecules on Ru, Rh and Ir, derived from measurements, the mean absolute error was 0.33 eV (29% of the mean size) in rev-vdW-DF2, 0.49 (43%) in r²SCAN+rVV10, 0.33 (29%) in optB88-vdW and 0.29 (25%) in RPBE. In rev-vdW-DF2, all of them were too strong. RPBE's error is mostly that of NH₃ and two alkanes, which it binds too weakly or not at all. In rev-vdW-DF2, 7 differences between them of over 0.2 eV (0.61 on average) were 25% off, and 100% had the right sign. So rev-vdW-DF2 missed our pass mark (0.2 eV and 25%, with differences under 50% off and 85% right in sign). Trends between faces are barely tested. No measured case had a halogen, a precursor or a large ligand, or was on Mo or a compound."], "this_network": {"fragments": 93, "steps": {"with a saddle": 120, "with no saddle on their lowest proposed path": 6, "with an estimated top": 2, "dropped, since a fragment of theirs falls apart by itself": 1}, "layers": 17}, "how_steps_are_given": "Each functional's list is the reaction energy and the barrier (electronic, in eV), and log10 of the rate constant per second at 200, 300 and 400 °C. All are for the bare face, and count from reactants that lie apart, so crowding changes them. A rate is the constant times each reactant's coverage, and a landing's is for one site at its dose's pressure. The bonds and the prefactor are rev-vdW-DF2's, and the prefactor goes with the electronic barrier at 300 °C. The lists of fastest steps rank only scissions, chosen transfers and desorption, and not additions or most other reverse steps, which may be faster.", "cycle": {"simulation": "rev-vdW-DF2's at 375 °C", "outcome": "unlimited growth, with solid C favoured", "its last cycle's balance for each Ni atom, to two figures, without traces but with side reactions, which an endless supply of gas can make huge": "Ni(iPr-dad)2(g) + 3.1 SiH2I2(g) → NiSi2(s) + 1.6 CH3C(CH2)NH2(g) + 2 CH2CNH(g) + 1.9 C2H4(g) + 1.1 SiI2(g) + 1.5 C2H2(g) + 0.42 HCN(g) + 2.9 H2(g) + 0.1 CH3(g) + 4 HI(g)", "route": "One closed route along that cycle's net flows, for one unit of NiSi2. Others run beside it, so its net reaction needn't be the balance.", "net": {"reaction": "Ni(iPr-dad)2(g) + 2 SiH2I2(g) → NiSi2(s) + 2 CH3C(CH2)NH2(g) + 2 CH2CNH(g) + 3 C2H4(g) + 4 HI(g)", "electronic energy, and free energy at 200, 300 and 400 °C with each gas at 1 bar, in eV": {"rev-vdW-DF2": [7.64, 0.65, -0.66, -1.96], "r²SCAN+rVV10": [8.18, 1.19, -0.12, -1.41], "optB88-vdW": [8.05, 1.06, -0.25, -1.54], "RPBE": [5.42, -1.57, -2.88, -4.18]}, "agreement": "The functionals agree on the sign at 300 °C, where they differ by up to 2.76 eV, or 282% of its mean size.", "by_other_methods": {"about": "Enthalpy at 298 K, partly from measurement. The gases and the solid's free atoms are in each method, in Gaussians, with rev-vdW-DF2's vibrations. The atoms condense by their elements' measured enthalpies of sublimation (CRC Handbook, 2000), and a compound forms from its elements in rev-vdW-DF2. It has no spin–orbit coupling, whose lowering of a heavy atom would put deposition further downhill. No rate or simulation uses it. Against the tabulated enthalpies of 12 reductions of gaseous halides and oxides by H₂, the mean absolute error was 0.46 eV (20% of the mean size) in ωB97M-V, 0.55 (23%) in ωB97M(2) and 0.35 (15%) in CCSD(T). So ωB97M-V missed our pass mark (0.5 eV and 15%). On the 26 reactions by which the slabs' methods were checked, the mean absolute error was 0.72 eV (21% of the mean size) in ωB97M-V, 0.85 (25%) in ωB97M(2) and 0.32 (9.4%) in CCSD(T). On the 3 that burn ligands, the mean absolute error was 1.68 eV (2.7% of the mean size) in ωB97M-V, 1.68 (2.7%) in ωB97M(2) and 0.32 (2.1%) in CCSD(T) (on the 1 that gave a value). No scored case had Rh or Ir. The double hybrid ωB97M(2) can break down on Ni and Co complexes: it gives 4.0 eV for Ni(CO)4 → Ni + 4 CO, over twice CCSD(T)'s 1.9. No scored case had Co.", "enthalpy_at_25_°C_eV": {"ωB97M-V": 6.42, "ωB97M(2)": 7.2}}}, "doses": [{"dose": "Ni(iPr-dad)2", "sum": "Ni(iPr-dad)2(g) + 2 Si* → NiSi2(s) + 2 CH3C(CH2)NH2(g) + 2 CH2CNH(g) + 3 C2H4(g)", "steps": [{"step": "Ni(iPr-dad)2(g) → Ni(iPr-dad)2*", "rev-vdW-DF2": [-1.28, 0.0, 3.6, 3.6, 3.6], "r²SCAN+rVV10": [-1.39, 0.0, 3.6, 3.6, 3.6], "optB88-vdW": [-1.49, 0.0, 3.6, 3.6, 3.6], "RPBE": [0.45, 0.45, -7.7, -6.6, -5.9]}, {"step": "Ni(iPr-dad)2* → Ni(iPr-dad)* + iPr-dad*", "note": "Its top isn't a converged saddle, but is held where a learned potential's was.", "rev-vdW-DF2": [-3.21, 0.69, 5.2, 6.5, 7.4], "r²SCAN+rVV10": [-3.64, 0.8, 4.0, 5.5, 6.6], "optB88-vdW": [-3.08, 0.62, 6.0, 7.1, 7.9], "RPBE": [-2.38, 0.96, 2.4, 4.2, 5.4], "log10_prefactor": 12.6}, {"step": "Ni(iPr-dad)* → Ni* + iPr-dad*", "rev-vdW-DF2": [-0.31, 0.65, 5.8, 7.0, 7.8], "r²SCAN+rVV10": [-0.31, 0.77, 4.5, 5.9, 6.9], "optB88-vdW": [-0.37, 0.61, 6.3, 7.4, 8.1], "RPBE": [-0.56, 0.46, 7.9, 8.7, 9.3], "bonds_at_the_saddle": "Ni–N 2.71 Å", "log10_prefactor": 12.7}, {"step": "iPr-dad* → CH3CH(CH3)NCHCNCH(CH3)CH3* + H*", "times": "2", "rev-vdW-DF2": [0.47, 1.18, 2.1, 4.0, 5.3], "r²SCAN+rVV10": [0.42, 1.18, 2.1, 4.0, 5.4], "optB88-vdW": [0.55, 1.3, 0.8, 2.9, 4.4], "RPBE": [0.62, 1.32, 0.6, 2.7, 4.3], "bonds_at_the_saddle": "C–H 1.48 Å", "log10_prefactor": 14.4}, {"step": "CH3CH(CH3)NCHCNCH(CH3)CH3* → CH3CH(CH3)NCHCNC(CH3)CH3* + H*", "times": "2", "rev-vdW-DF2": [0.33, 0.66, 7.3, 8.3, 9.0], "r²SCAN+rVV10": [0.28, 7.3, 8.3, 9.0], "optB88-vdW": [0.33, 0.69, 7.0, 8.0, 8.8], "RPBE": [0.43, 0.74, 6.5, 7.6, 8.4], "bonds_at_the_saddle": "C–H 1.66 Å", "log10_prefactor": 14.1}, {"step": "CH3CH(CH3)NCHCNC(CH3)CH3* → CH3CH(CH3)NCHCNC(CH2)CH3* + H*", "times": "2", "rev-vdW-DF2": [-0.1, 0.8, 6.6, 7.9, 8.8], "r²SCAN+rVV10": [-0.3, 0.8, 6.6, 7.9, 8.8], "optB88-vdW": [-0.14, 0.8, 6.6, 7.8, 8.8], "RPBE": [-0.14, 0.78, 6.8, 8.0, 8.9], "bonds_at_the_saddle": "C–H 1.56 Å", "log10_prefactor": 14.9}, {"step": "CH3CH(CH3)NCHCNC(CH2)CH3* → CH3CH(CH3)NCHC* + CH3C(CH2)N*", "times": "2", "rev-vdW-DF2": [-0.04, 1.01, 2.7, 4.5, 5.8], "r²SCAN+rVV10": [0.01, 1.08, 1.9, 3.9, 5.2], "optB88-vdW": [-0.08, 0.98, 3.0, 4.7, 6.0], "RPBE": [-0.1, 1.05, 2.3, 4.1, 5.5], "bonds_at_the_saddle": "N–C 1.99 Å", "log10_prefactor": 13.4}, {"step": "CH3CH(CH3)NCHC* → CH3C(CH3)NCHC* + H*", "times": "2", "rev-vdW-DF2": [0.86, 1.31, 0.4, 2.5, 4.1], "r²SCAN+rVV10": [0.79, 1.34, 0.1, 2.3, 3.8], "optB88-vdW": [0.87, 1.34, 0.1, 2.3, 3.8], "RPBE": [0.88, 1.49, -1.5, 1.0, 2.7], "bonds_at_the_saddle": "C–H 1.78 Å", "log10_prefactor": 14.1}, {"step": "CH3C(CH3)NCHC* → CH3C(CH2)NCHC* + H*", "times": "2", "rev-vdW-DF2": [0.01, 0.57, 7.3, 8.1, 8.7], "r²SCAN+rVV10": [-0.08, 0.56, 7.5, 8.3, 8.8], "optB88-vdW": [-0.02, 0.58, 7.3, 8.1, 8.7], "RPBE": [0.2, 0.71, 5.9, 6.9, 7.7], "bonds_at_the_saddle": "C–H 1.61 Å", "log10_prefactor": 13.2}, {"step": "CH3C(CH2)NCHC* → CH2C(CH2)NCHC* + H*", "times": "2", "rev-vdW-DF2": [-0.27, 6.4, 7.4, 8.1], "r²SCAN+rVV10": [-0.43, 0.65, 6.7, 7.6, 8.3], "optB88-vdW": [-0.26, 0.71, 6.0, 7.1, 7.9], "RPBE": [-0.14, 0.83, 4.7, 6.0, 7.0], "bonds_at_the_saddle": "C–H 1.65 Å", "log10_prefactor": 13.3}, {"step": "CH2C(CH2)NCHC* → CH2C(CH2)N* + CHC*", "times": "2", "rev-vdW-DF2": [0.5, 1.46, -0.8, 1.8, 3.7], "r²SCAN+rVV10": [0.45, 1.45, -0.7, 1.9, 3.8], "optB88-vdW": [0.41, 1.36, 0.3, 2.7, 4.5], "RPBE": [0.34, 1.43, -0.5, 2.1, 3.9], "bonds_at_the_saddle": "C–N 2.22 Å", "log10_prefactor": 14.7}, {"step": "CH2C(CH2)N* → CH2CN* + CH2*", "times": "2", "rev-vdW-DF2": [1.21, 1.84, -5.5, -2.2, 0.2], "r²SCAN+rVV10": [1.29, 1.87, -5.9, -2.5, -0.1], "optB88-vdW": [1.2, 1.89, -6.0, -2.6, -0.2], "RPBE": [1.1, 1.9, -6.2, -2.7, -0.3], "bonds_at_the_saddle": "C–C 2.23 Å", "log10_prefactor": 14.0}, {"step": "CH3C(CH2)N* + H* → CH3C(CH2)NH*", "times": "2", "rev-vdW-DF2": [-0.18, 1.08, 2.1, 4.0, 5.4], "r²SCAN+rVV10": [-0.07, 1.23, 0.6, 2.8, 4.3], "optB88-vdW": [-0.14, 1.14, 1.6, 3.6, 5.0], "RPBE": [-0.31, 1.14, 1.5, 3.5, 4.9], "bonds_at_the_saddle": "N–H 1.50 Å", "log10_prefactor": 13.6}, {"step": "CH3C(CH2)NH* + H* → CH3C(CH2)NH2*", "times": "2", "rev-vdW-DF2": [0.32, 0.94, 3.6, 5.3, 6.5], "r²SCAN+rVV10": [0.39, 1.0, 3.0, 4.8, 6.0], "optB88-vdW": [0.38, 0.97, 3.3, 5.1, 6.3], "RPBE": [0.25, 0.87, 4.4, 5.9, 7.0], "bonds_at_the_saddle": "N–H 1.49 Å", "log10_prefactor": 13.6}, {"step": "CH3C(CH2)NH2* → CH3C(CH2)NH2(g)", "times": "2", "rev-vdW-DF2": [1.14, 1.14, 5.7, 7.7, 9.0], "r²SCAN+rVV10": [1.33, 1.33, 3.7, 6.0, 7.6], "optB88-vdW": [1.15, 1.15, 5.6, 7.6, 8.9], "RPBE": [0.35, 0.35, 13.0, 13.1, 13.1], "log10_prefactor": 17.7}, {"step": "CH2CN* + H* → CH2CNH*", "times": "2", "rev-vdW-DF2": [-0.42, 1.15, 1.0, 3.0, 4.4], "r²SCAN+rVV10": [-0.38, 1.33, -0.9, 1.4, 3.1], "optB88-vdW": [-0.31, 1.21, 0.3, 2.4, 4.0], "RPBE": [-0.18, 1.32, -0.9, 1.5, 3.1], "bonds_at_the_saddle": "N–H 1.49 Å", "log10_prefactor": 13.1}, {"step": "CH2CNH* → CH2CNH(g)", "times": "2", "rev-vdW-DF2": [2.02, 2.02, -2.1, 1.5, 4.0], "r²SCAN+rVV10": [2.26, 2.26, -4.6, -0.6, 2.3], "optB88-vdW": [1.98, 1.98, -1.7, 1.8, 4.3], "RPBE": [1.14, 1.14, 7.4, 9.3, 10.7], "log10_prefactor": 19.3}, {"step": "CHC* + H* → C2H2*", "times": "2", "rev-vdW-DF2": [-0.86, 0.69, 6.3, 7.4, 8.3], "r²SCAN+rVV10": [-0.88, 0.79, 5.2, 6.6, 7.5], "optB88-vdW": [-0.81, 0.75, 5.6, 6.9, 7.8], "RPBE": [-0.79, 0.72, 5.9, 7.1, 8.0], "bonds_at_the_saddle": "C–H 1.50 Å", "log10_prefactor": 13.5}, {"step": "C2H2* + H* → CH2CH*", "times": "2", "rev-vdW-DF2": [-0.37, 1.01, 3.2, 5.0, 6.2], "r²SCAN+rVV10": [-0.29, 1.2, 1.1, 3.3, 4.8], "optB88-vdW": [-0.42, 1.03, 3.0, 4.8, 6.0], "RPBE": [-0.61, 1.0, 3.3, 5.0, 6.3], "bonds_at_the_saddle": "C–H 1.81 Å", "log10_prefactor": 13.8}, {"step": "CH2CH* + H* → C2H4*", "times": "2", "rev-vdW-DF2": [-0.43, 0.95, 2.3, 3.9, 5.1], "r²SCAN+rVV10": [-0.36, 1.05, 1.2, 3.0, 4.3], "optB88-vdW": [-0.38, 1.08, 0.9, 2.8, 4.1], "RPBE": [-0.35, 1.18, -0.2, 1.9, 3.3], "bonds_at_the_saddle": "C–H 1.72 Å", "log10_prefactor": 12.3}, {"step": "2 CH2* → C2H4*", "rev-vdW-DF2": [-0.92, 0.74, 4.8, 6.2, 7.2], "r²SCAN+rVV10": [-0.96, 0.72, 5.0, 6.4, 7.4], "optB88-vdW": [-0.93, 0.76, 4.7, 6.1, 7.1], "RPBE": [-1.06, 0.73, 4.9, 6.3, 7.3], "bonds_at_the_saddle": "C–C 2.28 Å", "log10_prefactor": 12.8}, {"step": "C2H4* → C2H4(g)", "times": "3", "rev-vdW-DF2": [1.13, 1.13, 5.5, 7.4, 8.8], "r²SCAN+rVV10": [1.31, 1.31, 3.6, 5.9, 7.5], "optB88-vdW": [1.15, 1.15, 5.3, 7.3, 8.7], "RPBE": [0.57, 0.57, 11.5, 12.4, 13.0], "log10_prefactor": 17.4}, {"step": "Ni* → Ni(s)", "reaction_energy_eV": {"rev-vdW-DF2": 0.28, "r²SCAN+rVV10": 0.28, "optB88-vdW": 0.23, "RPBE": 0.4}}, {"step": "1/2 Ni(s) + Si* → 1/2 NiSi2(s)", "times": "2", "reaction_energy_eV": {"rev-vdW-DF2": -0.59, "r²SCAN+rVV10": -0.73, "optB88-vdW": -0.47, "RPBE": -0.49}}]}, {"dose": "SiH2I2", "sum": "2 SiH2I2(g) → 4 HI(g) + 2 Si*", "steps": [{"step": "SiH2I2(g) → SiH2I2*", "times": "2", "rev-vdW-DF2": [-0.54, 0.0, 4.7, 4.6, 4.6], "r²SCAN+rVV10": [-0.54, 0.0, 4.7, 4.6, 4.6], "optB88-vdW": [-0.65, 0.0, 4.7, 4.6, 4.6], "RPBE": [0.25, 0.25, -2.5, -1.7, -1.2]}, {"step": "SiH2I2* → SiH2I* + I*", "times": "2", "rev-vdW-DF2": [-1.08, 0.24, 10.2, 10.7, 10.9], "r²SCAN+rVV10": [-1.23, 0.31, 9.5, 10.0, 10.4], "optB88-vdW": [-1.07, 0.26, 10.0, 10.4, 10.8], "RPBE": [-0.99, 0.41, 8.4, 9.1, 9.6], "bonds_at_the_saddle": "I–Si 2.54 Å", "log10_prefactor": 12.8}, {"step": "SiH2I* → SiH2* + I*", "times": "2", "note": "Its lowest proposed path had no saddle. Any further barrier is the height of a pose on that path over the lowest one.", "rev-vdW-DF2": [-0.14, 0.41, 8.0, 8.7, 9.2], "r²SCAN+rVV10": [-0.19, 0.52, 6.8, 7.7, 8.4], "optB88-vdW": [-0.07, 0.48, 7.3, 8.1, 8.7], "RPBE": [-0.06, 0.58, 6.1, 7.2, 7.9], "log10_prefactor": 12.3}, {"step": "SiH2* → SiH* + H*", "times": "2", "rev-vdW-DF2": [-0.1, 0.39, 9.5, 10.1, 10.5], "r²SCAN+rVV10": [-0.14, 0.42, 9.1, 9.8, 10.3], "optB88-vdW": [-0.12, 0.42, 9.2, 9.9, 10.3], "RPBE": [-0.13, 0.37, 9.7, 10.3, 10.7], "bonds_at_the_saddle": "Si–H 1.98 Å", "log10_prefactor": 13.5}, {"step": "SiH* → Si* + H*", "times": "2", "note": "Its lowest proposed path only rose, with no saddle, so the barrier is a lower bound for that path.", "rev-vdW-DF2": [-0.28, 0.14, 11.8, 12.0, 12.2], "r²SCAN+rVV10": [-0.3, 0.19, 11.3, 11.6, 11.8], "optB88-vdW": [-0.32, 0.14, 11.8, 12.0, 12.2], "RPBE": [-0.33, 0.14, 11.8, 12.0, 12.1], "log10_prefactor": 13.2}, {"step": "Si* + I* → SiI*", "times": "4", "rev-vdW-DF2": [0.41, 0.72, 5.0, 6.3, 7.2], "r²SCAN+rVV10": [0.44, 0.89, 3.2, 4.9, 6.0], "optB88-vdW": [0.46, 0.76, 4.6, 6.0, 7.0], "RPBE": [0.46, 0.84, 3.7, 5.2, 6.3], "bonds_at_the_saddle": "Si–I 2.69 Å", "log10_prefactor": 12.7}, {"step": "SiI* + H* → HI* + Si*", "times": "4", "rev-vdW-DF2": [0.98, 0.98, 2.9, 4.6, 5.8], "r²SCAN+rVV10": [1.2, 1.22, 0.4, 2.5, 4.0], "optB88-vdW": [0.97, 0.97, 3.2, 4.8, 6.0], "RPBE": [0.85, 0.9, 3.7, 5.3, 6.4], "bonds_at_the_saddle": "Si–I 3.47 Å, I–H 1.94 Å", "log10_prefactor": 13.2}, {"step": "HI* → HI(g)", "times": "4", "rev-vdW-DF2": [0.28, 0.28, 12.0, 12.3, 12.6], "r²SCAN+rVV10": [0.27, 0.27, 12.1, 12.4, 12.7], "optB88-vdW": [0.32, 0.32, 11.5, 12.0, 12.3], "RPBE": [-0.07, 0.0, 13.0, 13.1, 13.1], "log10_prefactor": 14.8}]}]}, "competing_reactions": {"fastest_steps_of_each_reactant_and_ligand": {"Ni(iPr-dad)2*": [{"step": "Ni(iPr-dad)2* → Ni(iPr-dad)2(g)", "rev-vdW-DF2": [1.28, 1.28, 5.9, 8.1, 9.6], "r²SCAN+rVV10": [1.39, 1.39, 4.7, 7.1, 8.8], "optB88-vdW": [1.49, 1.49, 3.6, 6.2, 8.0], "RPBE": [-0.45, 0.0, 13.0, 13.1, 13.1], "log10_prefactor": 19.3}, {"step": "Ni(iPr-dad)2* → Ni(iPr-dad)* + iPr-dad*", "values": "as above"}, {"step": "Ni(iPr-dad)2* → Ni(CH3CH(CH3)NCHCNCH(CH3)CH3)(iPr-dad)* + H*", "rev-vdW-DF2": [-2.12, 1.25, 1.0, 3.1, 4.5], "r²SCAN+rVV10": [-2.51, 1.27, 0.9, 2.9, 4.4], "optB88-vdW": [-2.08, 1.31, 0.4, 2.6, 4.1], "RPBE": [-1.0, 1.23, 1.2, 3.2, 4.7], "bonds_at_the_saddle": "C–H 1.60 Å", "log10_prefactor": 14.1}], "SiH2I2*": [{"step": "SiH2I2* → SiH2I2(g)", "rev-vdW-DF2": [0.54, 0.54, 11.7, 12.5, 13.0], "r²SCAN+rVV10": [0.54, 0.54, 11.6, 12.5, 13.0], "optB88-vdW": [0.65, 0.65, 10.5, 11.5, 12.2], "RPBE": [-0.25, 0.0, 13.0, 13.1, 13.1], "log10_prefactor": 17.2}, {"step": "SiH2I2* → SiH2I* + I*", "values": "as above"}, {"step": "SiH2I2* → SiHI2* + H*", "rev-vdW-DF2": [-0.88, 7.0, 8.0, 8.8], "r²SCAN+rVV10": [-1.07, 0.77, 5.9, 7.1, 8.0], "optB88-vdW": [-0.87, 0.71, 6.5, 7.7, 8.5], "RPBE": [-0.78, 0.76, 6.1, 7.3, 8.2], "bonds_at_the_saddle": "Si–H 1.99 Å", "log10_prefactor": 13.9}], "iPr-dad*": [{"step": "iPr-dad* → CH3CH(CH3)NCHCNCH(CH3)CH3* + H*", "values": "as above"}, {"step": "iPr-dad* → CH3CH(CH3)NCHCH* + CH3CH(CH3)N*", "rev-vdW-DF2": [0.41, 1.45, -2.2, 0.3, 2.2], "r²SCAN+rVV10": [0.54, 1.55, -3.3, -0.6, 1.4], "optB88-vdW": [0.35, 1.46, -2.3, 0.3, 2.1], "RPBE": [0.41, 1.61, -4.0, -1.1, 0.9], "bonds_at_the_saddle": "C–N 2.00 Å", "log10_prefactor": 13.1}, {"step": "iPr-dad* → iPr-dad(g)", "rev-vdW-DF2": [2.68, 2.68, -8.4, -3.6, -0.2], "r²SCAN+rVV10": [2.99, 2.99, -11.7, -6.3, -2.6], "optB88-vdW": [2.84, 2.84, -10.0, -5.0, -1.4], "RPBE": [0.89, 0.89, 10.7, 12.1, 13.1], "log10_prefactor": 20.0}]}, "the_precursor_alone": {"about": "One dose and purge of the precursor on the clean face at 400 °C, in rev-vdW-DF2's simulation.", "gases_given_off_less_taken_up_per_nm2": {"H2(g)": 2.1, "C2H4(g)": 1.6, "CH3C(CH2)NH2(g)": 1.5, "C2H2(g)": 1.0, "Ni(iPr-dad)2(g)": -1.0, "CH2CNH(g)": 0.98, "HCN(g)": 0.31}, "left_on_each_nm2": {"Si*": 1.5, "CH2C(CH2)N*": 1.1, "CH3*": 0.68, "CHCN*": 0.24}, "one_of_its_routes": "NiSi2(s) + Ni(iPr-dad)2(g) → 2 NiSi(s) + 2 CH3C(CH2)NH2(g) + 2 CH2C(CH2)N* + 2 C2H2(g) + 3 H2(g)", "steps": [{"step": "Ni(iPr-dad)2(g) → Ni(iPr-dad)2*", "values": "as above"}, {"step": "Ni(iPr-dad)2* → Ni(iPr-dad)* + iPr-dad*", "values": "as above"}, {"step": "Ni(iPr-dad)* → Ni* + iPr-dad*", "values": "as above"}, {"step": "iPr-dad* → CH3CH(CH3)NCHCNCH(CH3)CH3* + H*", "times": "2", "values": "as above"}, {"step": "CH3CH(CH3)NCHCNCH(CH3)CH3* → CH3CH(CH3)NCHCNC(CH3)CH3* + H*", "times": "2", "values": "as above"}, {"step": "CH3CH(CH3)NCHCNC(CH3)CH3* → CH3CH(CH3)NCHCNC(CH2)CH3* + H*", "times": "2", "values": "as above"}, {"step": "CH3CH(CH3)NCHCNC(CH2)CH3* → CH3CH(CH3)NCHC* + CH3C(CH2)N*", "times": "2", "values": "as above"}, {"step": "CH3CH(CH3)NCHC* → CH3C(CH3)NCHC* + H*", "times": "2", "values": "as above"}, {"step": "CH3C(CH3)NCHC* → CH3C(CH2)NCHC* + H*", "times": "2", "values": "as above"}, {"step": "CH3C(CH2)NCHC* → CH2C(CH2)NCHC* + H*", "times": "2", "values": "as above"}, {"step": "CH2C(CH2)NCHC* → CH2C(CH2)N* + CHC*", "times": "2", "values": "as above"}, {"step": "CH3C(CH2)N* + H* → CH3C(CH2)NH*", "times": "2", "values": "as above"}, {"step": "CH3C(CH2)NH* + H* → CH3C(CH2)NH2*", "times": "2", "values": "as above"}, {"step": "CH3C(CH2)NH2* → CH3C(CH2)NH2(g)", "times": "2", "values": "as above"}, {"step": "CHC* + H* → C2H2*", "times": "2", "values": "as above"}, {"step": "C2H2* → C2H2(g)", "times": "2", "rev-vdW-DF2": [1.91, 1.91, -2.3, 1.1, 3.5], "r²SCAN+rVV10": [2.12, 2.12, -4.6, -0.8, 1.9], "optB88-vdW": [1.86, 1.86, -1.7, 1.6, 3.9], "RPBE": [1.28, 1.28, 4.4, 6.7, 8.2], "log10_prefactor": 17.9}, {"step": "2 H* → H2*", "times": "3", "rev-vdW-DF2": [0.52, 1.32, 0.0, 2.3, 3.9], "r²SCAN+rVV10": [0.79, 1.58, -2.8, 0.0, 1.9], "optB88-vdW": [0.54, 1.36, -0.5, 1.9, 3.5], "RPBE": [0.45, 1.36, -0.5, 1.9, 3.5], "bonds_at_the_saddle": "H–H 1.08 Å", "log10_prefactor": 13.9}, {"step": "H2* → H2(g)", "times": "3", "rev-vdW-DF2": [0.05, 0.05, 11.3, 11.2, 11.1], "r²SCAN+rVV10": [0.04, 0.04, 11.4, 11.3, 11.2], "optB88-vdW": [0.06, 0.06, 11.1, 11.1, 11.0], "RPBE": [-0.02, 0.0, 12.0, 11.8, 11.6], "log10_prefactor": 11.6}, {"step": "Ni* → Ni(s)", "values": "as above"}, {"step": "NiSi2(s) → NiSi(s) + Si*", "times": "2", "reaction_energy_eV": {"rev-vdW-DF2": 0.1, "r²SCAN+rVV10": 0.3, "optB88-vdW": -0.01, "RPBE": 0.04}}, {"step": "1/2 Ni(s) + Si* → 1/2 NiSi2(s)", "times": "2", "values": "as above"}]}, "by_thermodynamics": {"about": "Each reactant's most favourable overall reaction by itself or with the film, whatever its rate, among the calculated solids and this network's gases, by rev-vdW-DF2's free energy at 300 °C.", "Ni(iPr-dad)2": {"reaction": "20 NiSi2(s) + Ni(iPr-dad)2(g) → Si3N4(s) + 21 NiSi(s) + 16 SiC(s) + 16 H2(g)", "electronic energy, and free energy at 200, 300 and 400 °C with each gas at 1 bar, in eV": {"rev-vdW-DF2": [-14.26, -24.87, -26.33, -27.83], "r²SCAN+rVV10": [-13.74, -24.35, -25.81, -27.31], "optB88-vdW": [-16.44, -27.04, -28.51, -30.01], "RPBE": [-8.1, -18.71, -20.17, -21.67]}, "agreement": "The functionals agree on the sign at 300 °C, where they differ by up to 8.34 eV, or 33% of its mean size."}, "SiH2I2": {"reaction": "SiH2I2(g) → 1/2 Si(s) + 1/2 SiI4(g) + H2(g)", "electronic energy, and free energy at 200, 300 and 400 °C with each gas at 1 bar, in eV": {"rev-vdW-DF2": [-0.11, -0.29, -0.32, -0.35], "r²SCAN+rVV10": [-0.06, -0.24, -0.27, -0.3], "optB88-vdW": [-0.1, -0.27, -0.3, -0.34], "RPBE": [0.06, -0.11, -0.14, -0.17]}, "agreement": "The functionals agree on the sign at 300 °C, where they differ by up to 0.18 eV, or 70% of its mean size."}}, "decomposition_in_the_gas": {"method": "Single points in Gaussian bases in our DFT code, on PBE0-D3(BJ) structures, for the single steps that a search with the learned potential OrbMol-v2 found likeliest. Saddles have transition-state theory's rates, and bonds that break without one a ceiling, from rejoining at every collision. The rates are for 10 Pa of the vapour in 100 Pa of N2, and are forward ones alone, so less is lost where the products rejoin. Surfaces, chains and routes of several steps aren't counted, and can be far faster. Against 5 measured rates of silanes' and aluminium alkyls' eliminations at high pressure, the rates were off by a mean factor of 18.1 in ωB97M-V, 19.8 in PBE0-D3(BJ) and 86.0 in r²SCAN-D4. As free-energy barriers, in ωB97M-V, 8 differences between them of over 0.2 eV (0.68 on average) were 29% off, and 100% had the right sign. So ωB97M-V missed our pass mark (tenfold, with differences under 50% off and 85% right in sign). No transition metal's rate was checked, nor the slowing at low pressure. These rates aren't in the simulation.", "Ni(iPr-dad)2": {"fastest_at_400_°C": "Ni(iPr-dad)2 → Ni(iPr-dad) + iPr-dad", "doubts": ["Some of these results are doubtful; see the notes after them."], "log10 of a ceiling on the calculated channels' forward rate per second at 200, 300 and 400 °C": {"ωB97M-V": [-4.8, -0.2, 3.0], "PBE0-D3(BJ)": [-4.6, -0.4, 2.6], "r²SCAN-D4": [-3.1, 0.8, 3.5], "ωB97M(2)": [-3.0, 1.3, 4.3]}, "notes_on_the_results": {"doubts": ["The fastest channel, Ni(iPr-dad)2 → Ni(iPr-dad) + iPr-dad, needs a change of spin, so its real rate may be lower by many powers of ten."]}}, "SiH2I2": {"fastest_at_400_°C": "SiH2I2 → SiHI + HI", "log10 of the calculated channels' forward rate per second at 200, 300 and 400 °C": {"ωB97M-V": [-13.2, -8.7, -5.7], "PBE0-D3(BJ)": [-14.2, -9.5, -6.2], "r²SCAN-D4": [-14.1, -9.3, -6.1], "ωB97M(2)": [-13.8, -9.3, -6.1], "CCSD(T)": [-13.5, -9.0, -5.8]}}}}, "simulated_growth": {"about": "Simulated every 25 °C. Growth is the metal's atoms a nm² in the last cycle, and counts from 0.15. It's unlimited, as in chemical vapour deposition, if it's over 30 or if a dose of the precursor by itself still deposits over a quarter as much after 200 to 1,900 s of it, on the shared steps, which lack any traps or routes that this cycle's add. That deposit may then still be changing, by tenfold or more. What one reactant deposits otherwise is named at about that share, and etching is a net loss of the metal. Such rates assume an endless supply of gas. Self-limited growth needn't be saturated, since the cycle may clear the residues that stop a reactant by itself. A window is where growth is self-limited, the metal's share of the deposit is within 9 at.% of the film's, the precursor doesn't go on depositing with its residues, and no foreign solid is named. One is named only if it's favoured at the end of every dose (in unlimited growth, of the precursor's), among the elements and the incomplete set of compounds, nearly all binary, that were calculated. The face also has to hold over one atom a nm² of each of its foreign elements, even if only in whole ligands, so a solid may be favoured within a window too. Of several, the one that gains most for each of its atoms is named, though another may be more stable. All four functionals put every checked deposition from a halide, a carbonyl or RuO4 too far uphill, by about half of its enthalpy's mean size, so a lack of growth, or etching, may be false even where they agree.", "doubt": "Any metal from the precursor by itself grows at this compound face's rates, though it would soon cover the face, so such growth may be false. The precursor's carbon has no sink in the model's main runs, so any that stays shuts the face, and limits the growth by assumption. A lack of deposition by the precursor alone, or a window's upper end, is therefore no sign that it's stable. In the other limit, if its carbon can also become graphite with no barrier, which may be too easy, the precursor alone first goes on depositing at 400 °C in rev-vdW-DF2. Only bare C atoms and chains become graphite, so any other fragments can jam the face, and delay that by over 100 K. ", "rev-vdW-DF2": {"outcomes": {"50 to 175 °C": "no growth of NiSi2", "200 to 225 °C": "no growth of NiSi2, with solid SiC favoured", "250 to 350 °C": "no growth of NiSi2, with solid C favoured", "375 to 600 °C": "unlimited growth, with solid C favoured", "625 to 650 °C": "unlimited growth"}, "°C": [100, 150, 200, 250, 300, 350, 400], "Ni in a cycle": [0, 0, 0, 0, 0.01, 0.12, 0.65], "Si in a cycle": [0, 0, 0, 0, 0.02, 0.24, 1.3], "Ni from the precursor alone, with no sink for its carbon": [0, 0, 0, 0, 0, 0.023, 0.32], "Ni from the precursor alone, if its residues can form solids, and its carbon graphite, with no barrier": [0, 0, 0, 0, 0, 0.024, 0.33], "C left in broken ligands by its first dose": [1.6, 4.6, 11, 9.9, 8.2, 7.3, 4.5], "at_350_°C_where_the_cycles_give_no_growth": {"left_on_each_nm2": {"Si*": 16, "CH2C(CH2)N*": 1.5, "CH3*": 1.1, "CH2C(CH2)NH*": 0.074}, "most_limiting_step": "2 CH2* → C2H4*, in the dose and purge of SiH2I2. Its barrier on the bare face is 0.74 eV. Made ten times faster both ways, it raises the growth a few cycles later from 0.12 to 0.26, the most of 41 tried that pile up no residue. Over the last 20 of 200 more cycles the mean growth is 0.26 with that haste, and 0.12 without."}}, "r²SCAN+rVV10": {"outcomes": {"50 to 250 °C": "no growth of NiSi2", "275 to 325 °C": "no growth of NiSi2, with solid SiC favoured", "350 to 400 °C": "no growth of NiSi2, with solid C favoured", "425 to 650 °C": "unlimited growth, with solid C favoured"}, "°C": [100, 150, 200, 250, 300, 350, 400], "Ni in a cycle": [0, 0, 0, 0, 0, 0.014, 0.15], "Si in a cycle": [0, 0, 0, 0, 0, 0.027, 0.29], "Ni from the precursor alone, with no sink for its carbon": [0, 0, 0, 0, 0, 0, 0.011], "Ni from the precursor alone, if its residues can form solids, and its carbon graphite, with no barrier": [0, 0, 0, 0, 0, 0, 0], "earlier_cycles_that_did_grow_where_the_last_doesn't,_if_ten_or_more": {"400 °C": 15}, "C left in broken ligands by its first dose": [4.3, 7.6, 12, 10, 8.6, 7.5, 6.5], "at_400_°C_where_the_cycles_give_no_growth": {"left_on_each_nm2": {"Si*": 15, "CH3*": 1.1, "CH2C(CH2)N*": 0.98, "CHCN*": 0.26}, "most_limiting_step": "CH3* → CH3(g), in the dose and purge of SiH2I2. Its barrier on the bare face is 2.71 eV. Made ten times faster both ways, it raises the growth a few cycles later from 0.15 to 0.28, the most of 42 tried that pile up no residue. Over the last 20 of 200 more cycles the mean growth is 0.28 with that haste, and 0.15 without."}}, "optB88-vdW": {"outcomes": {"50 to 150 °C": "no growth of NiSi2", "175 to 250 °C": "no growth of NiSi2, with solid Si3N4 favoured", "275 to 350 °C": "no growth of NiSi2, with solid C favoured", "375 to 650 °C": "unlimited growth, with solid C favoured"}, "°C": [100, 150, 200, 250, 300, 350, 400], "Ni in a cycle": [0, 0, 0, 0, 0, 0.14, 1.2], "Si in a cycle": [0, 0, 0, 0, 0.0098, 0.29, 2.5], "Ni from the precursor alone, with no sink for its carbon": [0, 0, 0, 0, 0, 0.023, 0.54], "Ni from the precursor alone, if its residues can form solids, and its carbon graphite, with no barrier": [0, 0, 0, 0, 0, 0.025, 0.58], "C left in broken ligands by its first dose": [0.22, 3.7, 10, 10, 10, 11, 7.7], "at_350_°C_where_the_cycles_give_no_growth": {"left_on_each_nm2": {"Si*": 16, "CH2C(CH2)N*": 2.7, "CH3*": 0.88, "CHCN*": 0.19}, "most_limiting_step": "CH2C(CH2)NH2* + H* → CH3C(CH2)NH2*, in the dose and purge of Ni(iPr-dad)2. Its barrier on the bare face is 0.87 eV. Made ten times faster both ways, it raises the growth a few cycles later from 0.14 to 0.41, the most of 42 tried that pile up no residue. Over the last 20 of 200 more cycles the mean growth is 0.41 with that haste, and 0.14 without."}}, "RPBE": {"outcomes": {"50 to 650 °C": "no growth of NiSi2"}, "°C": [100, 150, 200, 250, 300, 350, 400], "Ni in a cycle": [0, 0, 0, 0, 0, 0, 0], "Si in a cycle": [0, 0, 0, 0, 0, 0, 0], "Ni from the precursor alone, with no sink for its carbon": [0, 0, 0, 0, 0, 0, 0], "Ni from the precursor alone, if its residues can form solids, and its carbon graphite, with no barrier": [0, 0, 0, 0, 0, 0, 0], "C left in broken ligands by its first dose": [0, 0, 0, 0, 0, 0, 0], "at_400_°C_where_the_cycles_give_no_growth": {"left_on_each_nm2": {"Si*": 1.5}, "most_limiting_step": "SiH2I2* → SiH2I* + I*, in the dose and purge of SiH2I2. Its barrier on the bare face is 0.41 eV. Made ten times faster both ways, it raises the growth a few cycles later from 8.6e-08 to 4e-07, the most of 15 tried that pile up no residue. Over the last 20 of 200 more cycles the mean growth is 4.8e-07 with that haste, and 9e-08 without."}}, "rev-vdW-DF2, if every adsorbate crowds every other": {"50 to 425 °C": "no growth of NiSi2", "450 to 650 °C": "no growth of NiSi2; the precursor by itself deposits more if its residues can form Ni3C (which is unstable to its elements at 300 °C, and so stands for an impure film)"}, "rev-vdW-DF2, if a metal atom can join or leave the film with one halogen, as at a kink": {"50 to 175 °C": "no growth of NiSi2", "200 to 225 °C": "no growth of NiSi2, with solid SiC favoured", "250 to 350 °C": "no growth of NiSi2, with solid C favoured", "375 to 600 °C": "unlimited growth, with solid C favoured", "625 to 650 °C": "unlimited growth"}}, "one_simulated_cycle": {"about": "Cycle 26 of rev-vdW-DF2's simulation at 375 °C, on each nm². Only the largest amounts are given.", "doses": [{"dose": "Ni(iPr-dad)2", "gases_given_off_less_taken_up": {"H2(g)": 0.76, "CH3C(CH2)NH2(g)": 0.49, "C2H2(g)": 0.46, "CH2CNH(g)": 0.41, "C2H4(g)": 0.37, "Ni(iPr-dad)2(g)": -0.34, "HCN(g)": 0.035}, "left_after_its_purge": {"Si*": 15, "CH2C(CH2)N*": 1.3, "CH3*": 1.1, "CHCN*": 0.095, "CH2C(CH2)NH*": 0.058}, "change_in_solids": {"NiSi2(s)": 0.34}}, {"dose": "SiH2I2", "gases_given_off_less_taken_up": {"HI(g)": 1.4, "SiH2I2(g)": -1.0, "SiI2(g)": 0.36, "C2H4(g)": 0.27, "CH2CNH(g)": 0.27, "H2(g)": 0.23, "HCN(g)": 0.11}, "left_after_its_purge": {"Si*": 16, "CH3*": 0.93, "CH2C(CH2)N*": 0.9, "CHCN*": 0.11}, "change_in_solids": {}}]}, "simulated_window_up_to_400_°C": {"rev-vdW-DF2": "none", "r²SCAN+rVV10": "none", "optB88-vdW": "none", "RPBE": "none", "agreement": "No functional has one.", "rev-vdW-DF2, if every adsorbate crowds every other": "none", "rev-vdW-DF2, if a metal atom can join or leave the film with one halogen, as at a kink": "none"}}